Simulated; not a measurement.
{"formula": "Sc2GaF9", "space_group": "P-3m1", "property": "dielectric response", "method": {"name": "r²SCAN perturbation theory, at 0 K", "program": "dft", "known_error": "In our tests against measurements, in r²SCAN, electronic permittivities under 5, in transition metals' compounds, were typically 10% off (4 crystals), and static ones under 20 were 4% off (85, mostly measured at room temperature)."}, "notes": ["The indices and the reflectance, at normal incidence, hold well below the gap and above the vibrations, and the polarisability is by Clausius and Mossotti's relation. A single permittivity is a mean over directions, and the single index and the reflectance follow from the mean electronic permittivity. The principal indices are listed lowest first, and the birefringence is their spread.", "Tensors have x along a and y in the plane of a and b, and a Born tensor is that of the atom at its site's listed position, with a row for each direction of the field. An element's sites are numbered in the structure's order.", "The listed frequencies are harmonic, at Γ and transverse, with each degenerate set given once. Stability away from Γ wasn't calculated.", "The remaining notes are on the crystal's structure and ground state.", "The gap of a halide in r²SCAN is typically 25 to 35% too narrow, by our tests."], "structure": {"cell": {"a": 5.568, "c": 6.831}, "sites": [["Sc", "2d", "1/3", "2/3", 0.3244], ["Ga", "1a", 0, 0, 0], ["F", "3f", 0.5, 0, 0.5], ["F", "6i", 0.1603, 0.8397, 0.1582]], "relaxed_in": "r²SCAN", "starting_structure": "a calculated one, made by putting other elements into a structure from the Materials Project or the Crystallography Open Database and relaxing it with the learned potential PET-OMat"}, "values": {"static_permittivity": 6.74, "electronic_permittivity": 2.1, "ionic_permittivity": 4.64, "refractive_index": 1.45, "principal_refractive_indices": [1.45, 1.45, 1.451], "birefringence": 0.001, "reflectance_below_the_gap": 0.034, "electronic_polarisability_Å3_per_formula_unit": 11.8, "static_permittivity_tensor": [[6.75, 0, 0], [0, 6.75, 0], [0, 0, 6.73]], "electronic_permittivity_tensor": [[2.1, 0, 0], [0, 2.1, 0], [0, 0, 2.11]], "born_charges_e": [{"site": "Sc", "mean": 3.81, "tensor": [[3.81, 0, 0], [0, 3.81, 0], [0, 0, 3.82]]}, {"site": "Ga", "mean": 3.43, "tensor": [[3.42, 0, 0], [0, 3.42, 0], [0, 0, 3.45]]}, {"site": "F1", "mean": -1.29, "tensor": [[-0.64, 0, 0], [0, -1.92, -0.96], [0, -0.87, -1.3]]}, {"site": "F2", "mean": -1.2, "tensor": [[-1.46, 0.45, -0.61], [0.45, -0.94, 0.35], [-0.65, 0.37, -1.2]]}], "infrared_active_frequencies_cm-1": [86, 156, 211, 212, 226, 227, 312, 326, 477, 518, 534, 663], "permittivity_that_each_adds": [0.03, 0.0, 1.09, 2.16, 0.02, 0.02, 0.0, 0.0, 0.42, 0.42, 0.47, 0.0], "other_optical_frequencies_cm-1": [60, 68, 71, 160, 254, 256, 336, 371, 460, 678], "highest_polar_longitudinal_frequency_cm-1": 686}, "ground_state": {"method": "r²SCAN", "program": "dft", "energy_above_hull_meV_per_atom": 5, "magnetic_order": "none"}, "notes_on_the_results": {"notes": ["Of the 4.64 that the ions add to the mean permittivity, 2.16 comes from the vibration at 212 cm⁻¹ (kinetic energy 64% F, 24% Sc and 12% Ga), 1.09 from that at 211 cm⁻¹ (63% F, 23% Sc and 14% Ga) and 0.47 from that at 534 cm⁻¹ (89% F). The polar vibrations' mean frequency, weighted by what each adds and taken over inverse squares, is 242 cm⁻¹. That leaves out those under 211 cm⁻¹, which together add only 0.04.", "The lowest optical vibration's kinetic energy is 100% F, and the highest one's 91% F.", "The structure's symmetry forbids piezoelectricity."]}, "run_times": {"this_property": ["r²SCAN DFPT Γ-point phonons, permittivity and Born charges with their ground state (12 atoms, 4×4×4 k-mesh, further k-points of its own for the field's response): 43 s on 16 vCPUs (Intel Xeon)."]}}